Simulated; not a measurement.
{"material": "YTe on GaN(000-1)", "family": "contacts to nitride semiconductors", "design": {"semiconductor": "GaN", "face": "(000-1)", "contact": "YTe"}, "name": "YTe on GaN(000-1)", "semiconductor": "GaN", "semiconductor_face": "(000-1)", "contact": "YTe", "contact_structure": "relaxed from COD 9008769", "contact_space_group": "Fm-3m", "spin": "none, so any magnetic order is left out", "terminating_element": null, "segregated_element": null, "method": "Periodic cells of alternating semiconductor and contact, each with two interfaces and its own orientation of the contact, which takes the strain. The learned potential PET-MAD chose each cell's endings and arrangement. Our DFT code then relaxed all but the semiconductor's middle in r²SCAN (PAW, 480 eV). A barrier joins r²SCAN's Fermi level to the bulk's HSE06 band edges through the electrostatic potential in that middle, with spin–orbit coupling in the valence edge. It is the named face's, and the interface energy is the mean of that face's and the opposite one's. The interface energy is against the bulk semiconductor and the strained contact, whose strain energy is the learned potential's, at the chemical potentials given, which are in the middle of any range that is left free, and against the pure element for any added atoms. That with no reservoir has each cell at the potentials that favour it least, of those that the two crystals allow. A relaxation has settled once its forces are under 0.12 eV/Å and the next step promises under 0.03 eV, or once they are under 0.35 eV/Å and two steps have gained under 0.03 eV.", "check_against_measurements": {"summary": "This method failed its comparison with measurements on such contacts. Against published electron barriers of 13 contacts on GaN and AlN, it was 1.16 eV off (root mean square), though studies of n-type and p-type layers differ by more than that among themselves. Within one study, the difference between two contacts was 1.00 eV off, which is worse than the 0.42 eV of predicting none. AlGaN₂, BN, most compounds and interface energies are unchecked. That comparison came before the search was made to favour stoichiometric faces, and a rerun of most of its cases was still worse than predicting none. The calculated gaps of GaN and AlN are 3.15 and 5.61 eV, against a measured 3.43 (Liu et al., MRS Proceedings) and 6.02 (Physical Review B 82, 075208, 2010). So these values are this method's, and aren't known to be a real contact's.", "properties": {}}, "notes": ["with one cell, the barrier is that of the arrangement found, and another search could give a different one", "on this polar face the barrier is rough, as the potential's slope in the semiconductor's middle is followed in a straight line to the face", "every interface is clean and at 0 K; the search lets the outer 3 to 4 Å of each crystal mix, which for a reactive metal can take up most or all of the contact, as that may be only 11 Å thick", "the search is short and can miss the lowest arrangement, and the barriers have no image lowering or band bending", "the k-mesh is shifted to leave out the zone's centre, so states at a band's very edge aren't sampled; a negative barrier means that the Fermi level lies in the band, and its size is rough", "VASP supplied the band edges' small steps from the k-mesh to the true extrema, and the spin–orbit shift", "in choosing the cells, any more or less N than a stoichiometric face has was priced at whichever end of the semiconductor's range of chemical potentials favours it least", "the search could add or remove outer atoms, so the element that meets the contact needn't be the one that usually ends this face"], "caution": "Some of these results are doubtful; see the notes after them.", "electron_barrier_eV": 0.04, "hole_barrier_eV": 3.12, "hse06_band_gap_eV": 3.15, "interface_energy_J_per_m2": 0.14, "interface_energy_with_no_reservoir_J_per_m2": 1.28, "values_are": "means over the cells", "cells_without_a_result": 0, "barrier_standard_error_eV": 0.27, "barrier_standard_error_is": "from the 0.27 eV by which such a contact's cells usually scatter", "chemical_potentials_against_the_elements_eV": {"Ga": -0.65, "N": -0.65, "Y": -1.54, "Te": -1.54}, "cells": [{"contact_face": "(111)", "contact_strains_percent": [-3.2, -3.2], "area_angstrom2": 61.6, "formula": "Ga55N59Te12Y16", "electron_barrier_eV": 0.04, "hole_barrier_eV": 3.12, "interface_energy_J_per_m2": 0.14, "rough_electron_barrier_at_the_opposite_face_eV": 1.56, "depth_of_the_deepest_atom_whose_bonding_differs_from_the_bulks_angstrom": 5.2, "k_mesh": [4, 4, 1], "largest_force_eV_per_angstrom": 0.358, "relaxation_settled": false, "thickest_mixed_layer_angstrom": 0.5, "contact_atoms": 28, "contact_atoms_over_3.6_angstrom_from_the_semiconductors": 18, "structure_from_the_learned_potential": {"lattice_angstrom": [[6.377, 5.523, 0.0], [-7.971, 2.761, 0.0], [-3.027, -0.209, 35.166]], "species": ["Te", "Te", "Te", "Te", "Y", "Y", "Y", "N", "N", "Y", "N", "N", "Ga", "Ga", "N", "N", "Ga", "N", "Ga", "N", "Ga", "N", "Ga", "N", "Ga", "Ga", "Ga", "Ga", "Ga", "Ga", "Ga", "Ga", "N", "N", "N", "N", "N", "N", "N", "Ga", "Ga", "Ga", "Ga", "Ga", "Ga", "Ga", "N", "N", "N", "N", "N", "N", "N", "Ga", "Ga", "Ga", "Ga", "Ga", "Ga", "Ga", "N", "N", "N", "N", "N", "N", "N", "Ga", "Ga", "Ga", "Ga", "Ga", "Ga", "Ga", "N", "N", "N", "N", "N", "N", "N", "Ga", "Ga", "Ga", "Ga", "Ga", "Ga", "Ga", "N", "N", "N", "N", "N", "N", "N", "Ga", "Ga", "Ga", "Ga", "Ga", "Ga", "Ga", "N", "N", "N", "N", "N", "N", "N", "Ga", "Ga", "Ga", "Ga", "Ga", "Ga", "N", "N", "N", "N", "N", "N", "N", "Y", "Y", "Y", "Y", "Te", "Te", "Te", "Te", "Y", "Y", "Y", "Y", "Te", "Te", "Te", "Te", "Y", "Y", "Y", "Y"], "cartesian_positions_angstrom": [[-0.185, 3.855, -13.524], [-3.232, 1.116, -13.304], [-4.153, 5.408, -13.062], [-7.467, 2.581, -13.0], [-1.129, 2.005, -10.838], [-4.736, 2.823, -11.155], [2.038, 4.536, -11.042], [0.753, 6.288, -10.694], [-2.606, 3.534, -10.47], [-1.2, 5.27, -11.048], [0.297, 3.446, -10.144], [3.214, 5.376, -9.233], [1.425, 6.381, -8.856], [-3.078, 3.641, -8.552], [-4.81, 2.805, -8.904], [-3.178, 5.459, -7.644], [0.087, 3.511, -8.216], [0.106, 5.471, -7.641], [3.219, 3.896, -7.852], [6.395, 5.543, -7.519], [-1.921, 0.672, -7.747], [-1.644, 2.648, -7.604], [-6.03, 3.52, -7.611], [1.692, 2.743, -7.445], [-1.545, 6.434, -7.741], [-4.85, 2.772, -5.577], [-3.203, 5.458, -5.514], [-1.617, 2.764, -5.558], [0.093, 5.516, -5.557], [-0.011, 0.027, -5.451], [1.59, 2.777, -5.459], [3.238, 5.505, -5.588], [-6.432, 3.715, -4.804], [3.215, 3.661, -4.872], [-3.208, 3.65, -4.899], [-1.572, 6.415, -4.974], [-1.586, 0.945, -4.86], [-0.022, 3.697, -4.92], [1.636, 6.438, -4.901], [-6.377, 3.682, -2.917], [3.188, 3.682, -2.917], [-3.188, 3.682, -2.917], [-1.594, 6.443, -2.917], [-1.594, 0.92, -2.917], [0.0, 3.682, -2.917], [1.594, 6.443, -2.917], [-4.783, 2.761, -2.277], [-3.188, 5.522, -2.277], [-1.594, 2.761, -2.277], [0.0, 5.522, -2.277], [0.0, 0.0, -2.277], [1.594, 2.761, -2.277], [3.188, 5.522, -2.277], [-4.783, 2.761, -0.32], [-3.188, 5.522, -0.32], [-1.594, 2.761, -0.32], [0.0, 5.522, -0.32], [0.0, 0.0, -0.32], [1.594, 2.761, -0.32], [3.188, 5.522, -0.32], [-6.377, 3.682, 0.32], [3.188, 3.682, 0.32], [-3.188, 3.682, 0.32], [-1.594, 6.443, 0.32], [-1.594, 0.92, 0.32], [0.0, 3.682, 0.32], [1.594, 6.443, 0.32], [-6.377, 3.682, 2.277], [3.188, 3.682, 2.277], [-3.188, 3.682, 2.277], [-1.594, 6.443, 2.277], [-1.594, 0.92, 2.277], [0.0, 3.682, 2.277], [1.594, 6.443, 2.277], [-4.783, 2.761, 2.917], [-3.188, 5.522, 2.917], [-1.594, 2.761, 2.917], [0.0, 5.522, 2.917], [0.0, 0.0, 2.917], [1.594, 2.761, 2.917], [3.188, 5.522, 2.917], [-4.786, 2.767, 4.858], [-3.183, 5.527, 4.858], [-1.594, 2.759, 4.858], [-0.002, 5.527, 4.864], [0.001, 0.003, 4.864], [1.595, 2.76, 4.864], [3.193, 5.528, 4.863], [-6.376, 3.68, 5.522], [3.194, 3.681, 5.507], [-3.188, 3.684, 5.506], [-1.597, 6.447, 5.522], [-1.591, 0.925, 5.522], [-0.005, 3.681, 5.507], [1.595, 6.451, 5.507], [-3.188, 3.685, 7.431], [3.194, 3.672, 7.437], [1.604, 6.458, 7.438], [-0.014, 3.687, 7.438], [-1.591, 6.479, 7.463], [-1.568, 0.905, 7.464], [-6.406, 3.672, 7.464], [-1.594, 8.287, 8.181], [1.586, 2.768, 8.071], [0.007, 5.531, 8.07], [3.19, 5.517, 8.072], [-4.771, 2.784, 8.127], [-3.178, 5.506, 8.126], [-1.616, 2.764, 8.128], [1.59, 2.823, 9.978], [0.053, 5.503, 9.978], [3.145, 5.495, 9.979], [-4.792, 2.809, 10.042], [-3.146, 5.515, 10.04], [-1.625, 2.735, 10.044], [1.559, 6.471, 10.681], [3.227, 3.705, 10.682], [-0.001, 3.644, 10.682], [-6.109, 3.899, 10.91], [-1.544, 6.106, 10.909], [-1.911, 1.051, 10.914], [-3.188, 3.684, 11.127], [-7.969, 2.764, 10.518], [-3.508, 1.537, 12.389], [-4.886, 5.035, 12.388], [-1.168, 4.487, 12.387], [1.596, 4.597, 14.184], [-5.619, 3.077, 14.6], [-2.512, 6.091, 14.595], [-1.423, 1.887, 14.581], [-3.168, 3.652, 16.336], [0.886, 2.464, 16.451], [0.077, 6.262, 16.387], [3.794, 5.126, 16.403], [-0.886, 4.15, 18.335], [3.298, 2.743, 18.22], [-4.02, 1.485, 18.311], [-0.004, -0.017, 18.007], [-5.816, 3.347, 20.028], [-1.47, 1.676, 20.06], [-2.425, 6.243, 20.128], [1.656, 4.554, 19.955]]}, "structure_relaxed_in_r2scan": {"lattice_angstrom": [[6.377, 5.523, 0.0], [-7.971, 2.761, 0.0], [-2.771, -0.491, 35.002]], "species": ["Te", "Te", "Te", "Te", "Y", "Y", "Y", "N", "N", "Y", "N", "N", "Ga", "Ga", "N", "N", "Ga", "N", "Ga", "N", "Ga", "N", "Ga", "N", "Ga", "Ga", "Ga", "Ga", "Ga", "Ga", "Ga", "Ga", "N", "N", "N", "N", "N", "N", "N", "Ga", "Ga", "Ga", "Ga", "Ga", "Ga", "Ga", "N", "N", "N", "N", "N", "N", "N", "Ga", "Ga", "Ga", "Ga", "Ga", "Ga", "Ga", "N", "N", "N", "N", "N", "N", "N", "Ga", "Ga", "Ga", "Ga", "Ga", "Ga", "Ga", "N", "N", "N", "N", "N", "N", "N", "Ga", "Ga", "Ga", "Ga", "Ga", "Ga", "Ga", "N", "N", "N", "N", "N", "N", "N", "Ga", "Ga", "Ga", "Ga", "Ga", "Ga", "Ga", "N", "N", "N", "N", "N", "N", "N", "Ga", "Ga", "Ga", "Ga", "Ga", "Ga", "N", "N", "N", "N", "N", "N", "N", "Y", "Y", "Y", "Y", "Te", "Te", "Te", "Te", "Y", "Y", "Y", "Y", "Te", "Te", "Te", "Te", "Y", "Y", "Y", "Y"], "cartesian_positions_angstrom": [[-0.337, 4.152, -13.357], [-3.445, 1.403, -13.138], [-4.363, 5.596, -13.054], [-7.586, 2.795, -13.037], [-1.454, 2.114, -10.227], [-5.073, 3.079, -10.934], [1.844, 4.8, -10.813], [0.708, 6.593, -10.346], [-3.029, 3.638, -10.137], [-1.41, 5.411, -10.749], [-0.028, 3.754, -10.052], [3.125, 5.505, -9.058], [1.317, 6.546, -8.467], [-3.286, 3.738, -8.194], [-4.858, 2.755, -7.597], [-3.298, 5.557, -7.435], [-0.036, 3.744, -8.097], [-0.052, 5.569, -7.473], [3.14, 3.904, -7.827], [6.255, 5.604, -7.447], [-2.002, 0.689, -7.597], [-1.698, 2.678, -7.568], [-6.533, 3.813, -8.378], [1.568, 2.876, -7.434], [-1.733, 6.558, -8.243], [-4.797, 2.741, -5.601], [-3.192, 5.516, -5.491], [-1.606, 2.768, -5.52], [0.003, 5.545, -5.539], [0.014, 0.002, -5.507], [1.579, 2.757, -5.492], [3.214, 5.513, -5.519], [-6.365, 3.676, -4.88], [3.181, 3.667, -4.832], [-3.206, 3.665, -4.895], [-1.597, 6.443, -4.858], [-1.56, 0.947, -4.822], [-0.019, 3.692, -4.882], [1.603, 6.444, -4.877], [-6.377, 3.682, -2.917], [3.188, 3.682, -2.917], [-3.188, 3.682, -2.917], [-1.594, 6.443, -2.917], [-1.594, 0.92, -2.917], [0.0, 3.682, -2.917], [1.594, 6.443, -2.917], [-4.783, 2.761, -2.277], [-3.188, 5.522, -2.277], [-1.594, 2.761, -2.277], [0.0, 5.522, -2.277], [0.0, 0.0, -2.277], [1.594, 2.761, -2.277], [3.188, 5.522, -2.277], [-4.783, 2.761, -0.32], [-3.188, 5.522, -0.32], [-1.594, 2.761, -0.32], [0.0, 5.522, -0.32], [0.0, 0.0, -0.32], [1.594, 2.761, -0.32], [3.188, 5.522, -0.32], [-6.377, 3.682, 0.32], [3.188, 3.682, 0.32], [-3.188, 3.682, 0.32], [-1.594, 6.443, 0.32], [-1.594, 0.92, 0.32], [0.0, 3.682, 0.32], [1.594, 6.443, 0.32], [-6.377, 3.682, 2.277], [3.188, 3.682, 2.277], [-3.188, 3.682, 2.277], [-1.594, 6.443, 2.277], [-1.594, 0.92, 2.277], [0.0, 3.682, 2.277], [1.594, 6.443, 2.277], [-4.783, 2.761, 2.917], [-3.188, 5.522, 2.917], [-1.594, 2.761, 2.917], [0.0, 5.522, 2.917], [0.0, 0.0, 2.917], [1.594, 2.761, 2.917], [3.188, 5.522, 2.917], [-4.788, 2.764, 4.859], [-3.183, 5.525, 4.859], [-1.594, 2.755, 4.859], [-0.004, 5.526, 4.866], [0.0, -0.0, 4.864], [1.593, 2.756, 4.867], [3.194, 5.524, 4.866], [-6.378, 3.676, 5.523], [3.193, 3.678, 5.504], [-3.188, 3.682, 5.501], [-1.597, 6.448, 5.522], [-1.588, 0.922, 5.522], [-0.006, 3.68, 5.503], [1.596, 6.449, 5.504], [-3.188, 3.681, 7.433], [3.196, 3.668, 7.443], [1.603, 6.457, 7.444], [-0.016, 3.683, 7.443], [-1.593, 6.476, 7.477], [-1.566, 0.903, 7.477], [-6.405, 3.665, 7.478], [-1.594, 8.283, 8.2], [1.587, 2.765, 8.056], [0.008, 5.527, 8.06], [3.189, 5.515, 8.058], [-4.77, 2.78, 8.118], [-3.176, 5.502, 8.115], [-1.617, 2.762, 8.116], [1.592, 2.817, 9.978], [0.05, 5.496, 9.982], [3.142, 5.494, 9.981], [-4.781, 2.807, 10.057], [-3.147, 5.497, 10.053], [-1.637, 2.738, 10.054], [1.559, 6.464, 10.665], [3.227, 3.702, 10.657], [-0.002, 3.638, 10.662], [-6.111, 3.901, 10.892], [-1.538, 6.1, 10.897], [-1.917, 1.043, 10.896], [-3.189, 3.681, 11.038], [-7.971, 2.76, 10.584], [-3.528, 1.5, 12.424], [-4.902, 5.064, 12.41], [-1.133, 4.47, 12.416], [1.597, 4.592, 14.17], [-5.578, 3.034, 14.498], [-2.536, 6.087, 14.516], [-1.422, 1.91, 14.529], [-3.16, 3.693, 16.337], [0.98, 2.376, 16.321], [0.05, 6.302, 16.317], [3.883, 5.112, 16.372], [-0.75, 4.086, 18.188], [3.291, 2.771, 18.205], [-3.984, 1.428, 18.2], [0.046, -0.01, 18.06], [-5.61, 3.261, 19.993], [-1.511, 1.735, 19.995], [-2.314, 6.045, 20.014], [1.679, 4.585, 19.988]]}}], "notes_on_the_results": {"notes": ["in cell 1 one or more of the contact's atoms have at least four N neighbours, as in their nitride, which the mixed layer's thickness can miss; the barrier is that of this reacted interface", "the relaxation of cell 1 stopped before it had settled, so those values aren't a fully relaxed interface's", "at electron barriers under 0.29 eV the Fermi level is inside r²SCAN's own conduction band, whose electrons may hold the barrier up", "the search could add or remove atoms at the chemical potentials given, as if from a reservoir, and the interface energy includes what that gained; had the two crystals been their only source, with pure elements left over, the same cells would give 1.28 J/m², or less if those elements reacted in turn"]}, "run_times": ["structure search with the learned potential PET-MAD (142 atoms): 767 s on 16 vCPUs (AMD EPYC).", "r²SCAN relaxation in our DFT code (142 atoms): 700 s on 16 vCPUs (Intel Xeon).", "r²SCAN single point in our DFT code (142 atoms): 1,554 s on 16 vCPUs (Intel Xeon)."]}